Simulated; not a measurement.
{"material": "amorphous Ti₅₂Si₃₀La₁₈ oxide", "family": "optical oxide films and glasses", "design": {"base": "Ti", "second": "Si", "second_percent": 30, "third": "La", "third_percent": 18, "fourth": null, "fourth_percent": 0}, "nominal_atomic_percent": {"La": 6.19, "O": 65.64, "Si": 10.31, "Ti": 17.87}, "method": "One cell of this glass, which learned potentials quenched from the melt and DFT then relaxed. One cell's values scatter about the glass's. Springs kept the hot anions from pairing. So fast a quench leaves more disorder than a real glass has, and the composition may really crystallise or unmix. VASP then calculated the cells in r²SCAN+rVV10 at one k-point, without spin. A cell counts as relaxed if no force is over 0.15 eV/Å. A learned potential proposes how the ions follow a strain or a field, and directions in which it slides are pinned. That can leave one cell's modulus a fifth too high. The moduli are Voigt's averages, an upper bound. Neighbours are counted within 1.32 times the cation's usual distance to its three nearest anions, and their means are over the cations. The mean bond length averages each kind of bond's median. The formation energy is from the elements' crystals and molecules, whose runs had their own cutoff and k-meshes, with no correction. The electrons' responses are plain r²SCAN's. The spectrum is of independent electrons on a finer mesh, with the empty bands raised by HSE06's shift. Tauc's line is fitted where α is 30,000 to 200,000 per cm, and no gap is given where it ends well below the cells' lowest transitions. The index is at 633 nm, from ε∞ in a finite field, with that spectrum's dispersion.", "check_against_measurements": {"summary": "Against measurements on dense films and bulk glasses of oxides and oxynitrides, this method's mean error, and its root-mean-square error in a change, were: density 1% low and 5% (45 cases); Young's modulus 18% low and 21% (29 cases); index 1% high and 3% (34 cases); dielectric constant κ 3% low and 37% (76 cases); Tauc gap 13% low and 23% (31 cases, and 1 with no value). Over amorphous materials of all sorts, they were 1% high and 2% for 50 bond lengths, and 1% high and 13% for 53 coordination numbers. No formation energy or thermal conductivity was compared.", "properties": {"density": {"bar": "met", "least_change_taken_as_resolved": "12%"}, "Young's modulus": {"bar": "missed, with an error in a change of 21% (23% among films), against a bar of 11% and 64% for predicting no change", "least_change_taken_as_resolved": "26%"}, "refractive index": {"bar": "missed, with an error in a change of 4.1% among films, against a bar of 3.5% and 19% for predicting no change", "least_change_taken_as_resolved": "7%"}, "dielectric constant κ": {"bar": "missed, with an error in a change of 37% (45% among films), against a bar of 15% and 90% for predicting no change", "least_change_taken_as_resolved": "57%"}, "Tauc gap": {"bar": "missed, with an error in a change of 23%, against a bar of 9% and 39% for predicting no change", "least_change_taken_as_resolved": "26%"}, "mean bond length": {"bar": "missed, with an error in a change of 2.7% among films, against a bar of 2% and 22% for predicting no change", "least_change_taken_as_resolved": "4%"}, "mean coordination number": {"bar": "missed, with an error in a change of 13% (15% among films), against a bar of 10% and 69% for predicting no change", "least_change_taken_as_resolved": "17%"}}}, "atoms_in_the_cell": {"La": 6, "O": 65, "Si": 10, "Ti": 18}, "density_g_per_cm3": 3.92, "youngs_modulus_gpa": 82.112, "mean_coordination": 5.294, "mean_bond_length_angstrom": 2.01, "formation_energy_ev_per_atom": -3.283, "static_dielectric_constant": 17.16, "refractive_index": 2.026, "tauc_gap_ev": 4.381, "bulk_modulus_gpa": 75.058, "shear_modulus_gpa": 31.158, "electronic_dielectric_constant": 3.935, "hse06_gap_between_levels_at_gamma_ev": 4.348, "failures": [], "structure_from_the_learned_potential": {"cubic_cell_side_angstrom": 10.865, "positions_angstrom": {"La": [[1.374, 8.209, 8.735], [9.085, 3.148, 0.348], [0.062, 7.303, 1.761], [10.416, 7.335, 5.469], [6.533, 6.991, 4.556], [4.305, 2.689, 10.652]], "O": [[0.697, 6.044, 10.16], [2.686, 0.651, 0.458], [10.837, 0.698, 7.851], [8.788, 2.654, 6.58], [4.741, 1.838, 1.911], [10.519, 1.702, 1.875], [0.543, 5.965, 3.717], [9.035, 10.226, 4.281], [7.911, 8.633, 1.014], [2.174, 0.48, 6.183], [0.592, 0.436, 4.162], [8.04, 0.313, 2.095], [9.13, 5.064, 9.711], [8.529, 1.731, 9.19], [8.051, 10.683, 6.986], [4.323, 3.809, 6.41], [5.114, 10.145, 1.365], [1.093, 8.855, 6.368], [5.959, 2.353, 8.551], [7.73, 10.062, 9.799], [7.628, 4.073, 2.261], [6.602, 8.862, 3.129], [2.461, 3.491, 1.49], [2.496, 10.343, 8.943], [5.01, 4.337, 1.67], [6.315, 9.01, 7.963], [1.21, 2.776, 6.5], [6.774, 1.723, 0.321], [5.879, 3.234, 4.001], [3.158, 6.848, 8.435], [0.677, 2.816, 10.463], [1.014, 8.556, 3.746], [10.322, 8.433, 10.406], [0.681, 3.23, 3.96], [10.412, 6.837, 7.936], [1.728, 5.43, 6.294], [8.508, 2.228, 3.874], [3.165, 4.668, 3.862], [2.721, 8.514, 0.215], [7.864, 4.584, 4.875], [5.999, 9.411, 5.557], [10.147, 4.767, 5.998], [4.893, 0.779, 6.284], [0.281, 4.317, 8.3], [4.989, 0.324, 9.782], [6.626, 6.459, 1.967], [3.171, 2.029, 4.074], [4.575, 6.534, 5.511], [3.202, 2.062, 8.373], [4.328, 6.415, 10.834], [8.062, 8.063, 6.113], [5.408, 5.38, 8.766], [10.604, 0.25, 10.567], [3.029, 4.532, 9.804], [0.07, 4.656, 1.452], [2.179, 6.181, 1.475], [10.084, 9.633, 1.914], [6.937, 4.609, 10.779], [3.574, 9.84, 4.623], [5.521, 8.628, 10.447], [7.515, 7.262, 9.416], [5.748, 0.458, 3.876], [4.339, 7.702, 2.171], [9.018, 7.493, 3.442], [7.815, 5.063, 7.38]], "Si": [[6.785, 8.72, 9.467], [0.686, 4.276, 6.745], [4.943, 10.563, 5.054], [10.478, 5.641, 9.005], [3.359, 7.194, 1.008], [7.211, 9.324, 6.645], [8.636, 4.224, 6.292], [3.957, 5.842, 9.356], [6.456, 4.969, 1.423], [7.463, 3.435, 3.77]], "Ti": [[1.835, 0.873, 7.842], [1.548, 1.871, 4.816], [6.08, 0.549, 2.123], [1.342, 4.595, 2.998], [9.367, 9.713, 0.174], [8.459, 9.115, 2.876], [9.141, 1.166, 7.574], [1.507, 4.442, 0.201], [9.498, 0.779, 3.26], [0.865, 1.278, 0.581], [5.99, 8.286, 1.472], [7.231, 5.527, 9.091], [6.792, 0.969, 9.609], [4.657, 2.257, 7.277], [4.259, 3.168, 3.097], [1.706, 9.719, 4.862], [3.469, 5.21, 5.625], [3.674, 10.181, 10.552]]}}, "structure_relaxed_by_dft": {"cubic_cell_side_angstrom": 10.851, "positions_angstrom": {"La": [[1.362, 8.214, 8.733], [9.067, 3.143, 0.365], [0.083, 7.299, 1.746], [10.427, 7.313, 5.462], [6.512, 6.978, 4.543], [4.362, 2.724, 10.624]], "O": [[0.704, 6.037, 10.167], [2.707, 0.647, 0.457], [10.836, 0.692, 7.817], [8.737, 2.623, 6.568], [4.716, 1.847, 1.892], [10.533, 1.682, 1.855], [0.516, 5.943, 3.703], [9.039, 10.215, 4.275], [7.864, 8.677, 1.016], [2.201, 0.491, 6.192], [0.608, 0.423, 4.172], [8.05, 0.34, 2.083], [9.108, 5.076, 9.757], [8.551, 1.713, 9.193], [8.031, 10.648, 7.006], [4.321, 3.798, 6.381], [5.148, 10.161, 1.378], [1.09, 8.866, 6.359], [5.982, 2.378, 8.54], [7.688, 10.043, 9.778], [7.603, 4.093, 2.257], [6.6, 8.845, 3.147], [2.474, 3.487, 1.497], [2.524, 10.339, 8.929], [4.98, 4.363, 1.695], [6.283, 8.957, 7.943], [1.228, 2.773, 6.516], [6.782, 1.751, 0.322], [5.86, 3.227, 3.985], [3.138, 6.849, 8.41], [0.712, 2.785, 10.434], [1.023, 8.543, 3.735], [10.273, 8.402, 10.389], [0.661, 3.199, 3.962], [10.389, 6.831, 7.94], [1.713, 5.431, 6.304], [8.504, 2.239, 3.844], [3.135, 4.65, 3.87], [2.695, 8.499, 0.215], [7.839, 4.579, 4.88], [6.005, 9.388, 5.543], [10.133, 4.734, 5.993], [4.922, 0.768, 6.291], [0.247, 4.31, 8.314], [5.006, 0.341, 9.765], [6.619, 6.476, 1.929], [3.179, 2.005, 4.077], [4.553, 6.526, 5.495], [3.237, 2.07, 8.375], [4.322, 6.403, 10.804], [8.057, 8.02, 6.105], [5.387, 5.358, 8.724], [10.602, 0.226, 10.519], [3.018, 4.525, 9.776], [0.071, 4.619, 1.441], [2.189, 6.155, 1.479], [10.062, 9.621, 1.895], [6.873, 4.57, 10.753], [3.584, 9.84, 4.609], [5.448, 8.65, 10.428], [7.456, 7.244, 9.465], [5.766, 0.468, 3.869], [4.329, 7.707, 2.163], [9.009, 7.485, 3.423], [7.826, 5.033, 7.405]], "Si": [[6.729, 8.707, 9.462], [0.681, 4.27, 6.764], [4.961, 10.554, 5.046], [10.449, 5.645, 9.024], [3.354, 7.18, 1.0], [7.203, 9.283, 6.644], [8.619, 4.2, 6.291], [3.943, 5.838, 9.323], [6.429, 4.979, 1.413], [7.445, 3.436, 3.76]], "Ti": [[1.849, 0.902, 7.836], [1.56, 1.866, 4.823], [6.086, 0.606, 2.114], [1.314, 4.565, 2.996], [9.341, 9.704, 0.159], [8.455, 9.108, 2.89], [9.137, 1.146, 7.567], [1.519, 4.411, 0.192], [9.5, 0.788, 3.237], [0.888, 1.243, 0.555], [5.973, 8.322, 1.486], [7.201, 5.511, 9.091], [6.801, 0.985, 9.589], [4.674, 2.257, 7.261], [4.23, 3.174, 3.084], [1.72, 9.706, 4.851], [3.452, 5.201, 5.623], [3.678, 10.169, 10.504]]}}, "run_times": ["melt and quench on the learned potential PET-MAD-S 1.6 (with VASP's single points, to correct its pressure), 6 runs (96 to 102 atoms): 5,801 to 8,369 s each on 4 vCPUs (AMD EPYC).", "r²SCAN+rVV10 relaxation in VASP, 6 runs (96 to 102 atoms): 335 to 1,019 s each on 16 vCPUs (AMD EPYC, Intel Xeon).", "r²SCAN response to a field in VASP, 4 runs (96 to 102 atoms): 2,048 to 2,840 s each on 16 vCPUs (AMD EPYC).", "r²SCAN+rVV10 force constants in VASP, 4 runs (96 to 102 atoms): 704 to 1,010 s each on 16 vCPUs (AMD EPYC, Intel Xeon).", "r²SCAN+rVV10 elastic constants in VASP, 6 runs (96 to 102 atoms): 989 to 2,024 s each on 16 vCPUs (AMD EPYC, Intel Xeon).", "HSE06 levels in VASP, 4 runs (96 to 102 atoms): 222 to 363 s each on 16 vCPUs (AMD EPYC, Intel Xeon).", "r²SCAN optical spectrum in VASP, 4 runs (96 to 102 atoms): 572 to 1,169 s each on 16 vCPUs (AMD EPYC, Intel Xeon)."]}